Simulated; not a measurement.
{"formula": "Pt5As", "space_group": "C2/m", "property": "orbital make-up of the electronic states", "method": {"name": "r²SCAN, with Löwdin's projections of the states", "program": "our DFT code", "known_error": "In our tests on 61 crystals, our DFT code and VASP agreed within 0.05 eV on a centre and 1 point on a share nine times in ten, but another choice of orbitals often changes a share by 10 to 60% of itself, and typically moves a centre by 0.1 eV, or by 0.3 for an early metal's d and 0.7 for a metal's p."}, "notes": ["Our DFT code projects the states on free atoms' orbitals, made orthogonal by Löwdin's method, and our own script averages over energy, so counts and shares are approximate.", "A shell's centre is the mean energy of the middle 80% of its filled states, over all its element's atoms, and its marks are the means around their 10% and 90% points. Its count includes its share of the bonds, so a formally empty shell has one too.", "Energies are from the Fermi level, and states are counted down to −12 eV, or −17 for As 4s and As 4p. A shell may have gaps between its marks, so its centre is a mean and needn't be a level. Weight in a distant band can pull a mark far out, and the centre too.", "Densities of states are of both spins, and are converged to about 5%, except beside narrow peaks and in dips. Those at the Fermi level are averaged over about 0.1 eV, so beside a steep edge they take in its tail.", "The rest of the states lies in shells that aren't named, such as most elements' outer s, or in no orbital, as between the atoms. Most metals' empty p shells aren't projected on, so their neighbours' counts and shares take in part of that weight.", "These states are calculated without spin–orbit coupling, which would split Pt 5d."], "values": {"filled_shells": {"Pt 5d": {"electrons_per_atom": 9.0, "centre_eV": -3.31, "lower_mark_eV": -5.9, "upper_mark_eV": -0.8}, "As 4s": {"electrons_per_atom": 1.6, "centre_eV": -12.64, "lower_mark_eV": -13.8, "upper_mark_eV": -3.7}, "As 4p": {"electrons_per_atom": 3.3, "centre_eV": -6.12, "lower_mark_eV": -8.2, "upper_mark_eV": -2.1}}, "states_at_the_fermi_level_per_eV_per_atom": 0.66, "mean_states_per_eV_per_atom_in_ranges_from_the_fermi_level": {"−1.5 to 0 eV": 1.07, "−0.3 to 0 eV": 0.87, "0 to 0.3 eV": 0.59, "0 to 1.5 eV": 0.44}, "shares_at_the_fermi_level_percent": {"Pt 5d": 83, "As 4p": 6, "As 4s": 3, "the rest": 8}, "states_at_the_fermi_level_per_eV_per_atom_of_its_element": {"Pt 5d": 0.66, "As 4s": 0.13, "As 4p": 0.23}}, "structure": {"cell": {"a": 5.6, "b": 7.672, "c": 8.723, "beta": 96.65}, "sites": [["Pt", "4g", 0, 0.1841, 0], ["Pt", "4i", 0.2576, 0, 0.5087], ["Pt", "4i", 0.36, 0, 0.855], ["Pt", "8j", 0.0362, 0.2379, 0.6751], ["As", "4i", 0.2236, 0, 0.2114]], "relaxed_in": "r²SCAN", "starting_structure": "a calculated one from the Alexandria database"}, "ground_state": {"method": "r²SCAN", "program": "our DFT code", "energy_above_hull_meV_per_atom": 74, "magnetic_order": "none"}, "notes_on_the_results": {"notes": ["Within 1.5 eV of the Fermi level the density of states, per eV and atom and averaged over about 0.1 eV, is highest (1.25) at −1.45 eV. Within 1.5 eV of the Fermi level it is lowest (0.29) at the upper end of that range."]}, "run_times": {"this_property": ["Our DFT code, r²SCAN single point with density of states (12 atoms, 256 k-points, 1,800-point k-mesh for the density of states): 81 s on 16 vCPUs (Intel Xeon)."]}}